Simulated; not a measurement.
{"formula": "Ti5GaSi2", "space_group": "I4/mcm", "property": "electric field gradients and quadrupole couplings", "method": {"name": "r²SCAN", "program": "dft", "known_error": "In our tests on 74 crystals, none a known magnet or with a U, 83 quadrupole couplings lay typically 10% from the measured ones, but small ones can be far off, and in four salts with nearly degenerate d orbitals Fe's Mössbauer splittings were mostly 1.6 to 3 times too large."}, "notes": ["The gradients are for atoms at rest. Vzz is the tensor's principal value of largest size. A coupling is the size of eQVzz/h, for the isotope's tabulated quadrupole moment Q (Stone, IAEA, INDC(NDS)-0833, 2021). A site's number counts its element's sites in the structure's order.", "The gradients are those of the magnetic state, whose order, uneven filling of the orbitals or slight distortion can give a site a gradient or an asymmetry that the structure's symmetry forbids. Where it makes a site's atoms differ, the largest is given. An NQR line leaves out the hyperfine field of that order, which would split it.", "The remaining notes are on the crystal's structure and ground state.", "r²SCAN can give a metal moments that are too large, or that the real one lacks, and can choose the wrong order."], "caution": "Some of these results are doubtful; see the notes after them.", "structure": {"cell": {"a": 6.618, "c": 11.503}, "sites": [["Ti", "4c", 0, 0, 0], ["Ti", "16l", 0.1667, 0.6667, 0.1491], ["Ga", "4a", 0, 0, 0.25], ["Si", "8h", 0.3708, 0.8708, 0]], "relaxed_in": "r²SCAN", "starting_structure": "a calculated one from the Alexandria database"}, "values": {"sites": {"Ti1": {"Vzz_1e21_V_per_m2": 3.98, "asymmetry": 0.0, "isotope": "49Ti", "quadrupole_coupling_size_MHz": 23.8, "highest_NQR_line_MHz": 5.09}, "Ti2": {"Vzz_1e21_V_per_m2": 0.69, "asymmetry": 0.88, "isotope": "49Ti", "quadrupole_coupling_size_MHz": 4.14, "highest_NQR_line_MHz": 0.814}, "Ga": {"Vzz_1e21_V_per_m2": 0.92, "asymmetry": 0.0, "Vzz_axis": "along c (towards a neighbouring Ti)", "isotope": "69Ga", "quadrupole_coupling_size_MHz": 3.8, "highest_NQR_line_MHz": 1.9}, "Si": {"Vzz_1e21_V_per_m2": 1.85, "asymmetry": 0.83}}}, "ground_state": {"method": "r²SCAN", "program": "dft", "energy_above_hull_meV_per_atom": 43, "magnetic_order": "antiferromagnetic"}, "notes_on_the_results": {"notes": ["By Löwdin's projections, Ga's p orbital along the axis of Vzz holds 0.99 electrons, and the two across it 0.97 each on average. These counts move charge from anions to cations, so they compare only between sites with like neighbours, and to about 0.03 electron. In our tests an imbalance of under 0.2 electron followed the gradient poorly.", "At Ti1, Ti2 and Si, a coarser mesh of k-points may change the gradient by up to a quarter, or by 0.04 × 10²¹ V/m² where it is small.", "Where the asymmetry is near 1, Vzz's sign and axis say little."]}, "run_times": {"this_property": ["r²SCAN single point with electric field gradients, 2 runs (32 atoms, spin-polarised): 27 s (100 k-points) and 42 s (192 k-points) on 16 vCPUs (AMD EPYC).", "r²SCAN single point (32 atoms, 216 k-points, spin-polarised): 74 s on 16 vCPUs (AMD EPYC).", "Together these used 38 vCPU-minutes."]}}